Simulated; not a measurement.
{"formula": "ZnSiAs2", "space_group": "I-42d", "property": "relaxed structure and ground state", "method": {"name": "r²SCAN+D3", "program": "dft", "in_general": "The crystal is relaxed with density functional theory in a plane-wave PAW code, using r²SCAN+D3, with spin. That is r²SCAN, a meta-GGA functional, with the D3(BJ) correction for dispersion forces. DFT starts from a learned potential's guess (PET-MAD or PET-OMat) where that lies near the starting structure, and from the starting structure too where the guess goes far. A few collinear magnetic orders are tried wherever a moment survives, and the relaxation keeps the starting symmetry unless such an order lowers it. All this is at 0 K, for perfectly ordered crystals, without zero-point energy, spin–orbit coupling or a Hubbard U. D3 adds an attraction between pairs of atoms, whose strength goes by their elements and their numbers of neighbours. It is used with Becke–Johnson damping and without its three-body term. D4 has one, but its pair terms differ too, since they depend on charges and have other fitted numbers. In the binding between layers, chains or molecules, that difference outweighed the triples in about half of 38 crystals that we compared. For some elements the pairs' strength can change abruptly with the number of neighbours, which put steps of up to 75 meV per atom in the energies of their measured crystals as we scaled the cells. Such steps turned up with Cr, Mn, Fe, Co, Ni, Ge, Mo, Tc, Ru, Pd, In, Sn, W, Re, Tl and Pb, though seldom with some of them."}, "values": {"volume_Å3_per_atom": 21.12, "density_g_per_cm3": 4.78, "formation_energy_eV_per_atom": -0.27, "band_gap_eV": 1.4, "least_direct_gap_eV": 1.4, "magnetic_order": "none"}, "structure": {"cell": {"a": 5.575, "c": 10.871}, "sites": [["Zn", "4a", 0, 0, 0], ["Si", "4b", 0, 0, 0.5], ["As", "8d", 0.2624, 0.25, 0.125]], "relaxed_in": "r²SCAN+D3", "starting_structure": "a calculated one from the Materials Project", "before_relaxation": {"space_group": "I-42d", "cell": {"a": 5.607, "c": 10.939}, "sites": [["Zn", "4a", 0, 0, 0], ["Si", "4b", 0, 0, 0.5], ["As", "8d", 0.2628, 0.25, 0.125]]}}, "notes_on_the_results": {"notes": ["Relaxed ZnSiAs₂: space group I-42d, 8 atoms in the primitive cell, 21.12 Å³ per atom, 4.78 g/cm³", "Neighbours: Zn has 4 As at 2.44 Å [ZnAs₄ tetrahedron]. Si has 4 As at 2.35 Å [SiAs₄ tetrahedron]. As has 2 Si at 2.35 Å and 2 Zn at 2.44 Å. The shortest Zn–Zn distance is 3.89 Å, Zn–Si 3.89 Å and Si–Si 3.89 Å.", "Formation energy: −0.270 eV per atom, from hcp Zn (space group P6_3/mmc), Si (space group Fd-3m) and grey As (space group R-3m).", "Magnetism: no moments survive from a start with parallel spins.", "Band gap (r²SCAN+D3): 1.40 eV, direct, at Γ."]}, "run_times": {"this_calculation": ["r²SCAN+D3 single point, 2 runs (8 atoms): 9 s (245 k-points) and 25 s (75 k-points, spin-polarised) on 4 vCPUs (AMD EPYC).", "r²SCAN+D3 relaxation (8 atoms, 75 k-points, 4 steps): 22 s on 4 vCPUs (AMD EPYC).", "r²SCAN+D3 single point with band energies, 2 runs (8 atoms, 75 k-points): 6 s (bands at 11 k-points) and 13 s (bands at 61 k-points) on 4 vCPUs (AMD EPYC).", "s-dftd3, D3 dispersion energies at several volumes (8 atoms): 1 s on 4 vCPUs (AMD EPYC).", "Together these used 5.1 vCPU-minutes."]}}